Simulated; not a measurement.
{"formula": "Cu2V2O7", "space_group": "C2/c", "property": "magnetic ordering temperature, exchange couplings and magnons", "method": {"name": "r²SCAN fit to collinear orders' energies, with a classical Monte Carlo", "program": "The DFT code and UppASD 6.0.2", "known_error": "On insulators in our tests, it came within a quarter of the measured ordering temperature for 8 of 17, and was mostly too high."}, "notes": ["The couplings are from the energies of collinear orders, with the relaxed crystal held. 23 runs were made, in cells of up to 44 atoms. The k-meshes have 16 to 30 points.", "The Curie–Weiss temperature is much rougher than an ordering temperature, and can have the wrong sign where couplings compete.", "With the same couplings, quantum spins S would have mean-field and Curie–Weiss temperatures (S + 1)/S times as large as these classical ones.", "The remaining notes are on the crystal's structure and ground state.", "r²SCAN can choose the wrong magnetic order, or give one to a crystal that really has none."], "caution": "Some of these results are doubtful; see the notes after them.", "structure": {"cell": {"a": 7.75, "b": 7.951, "c": 10.087, "beta": 109.85}, "sites": [["Cu", "8f", 0.1888, 0.0714, 0.4856], ["V", "8f", 0.2211, 0.2799, 0.7861], ["O", "4e", 0, 0.6304, 0.25], ["O", "8f", 0.1236, 0.0899, 0.1026], ["O", "8f", 0.2261, 0.0955, 0.8633], ["O", "8f", 0.2396, 0.2511, 0.3731]], "relaxed_in": "r²SCAN", "starting_structure": "a measured one from the Crystallography Open Database"}, "values": {"neel_temperature_K": null}, "measured": ["The measured magnetic order of its Cu atoms is antiferromagnetic (quoted by Turnbull et al., Inorganic Chemistry, 2022).", "A real order can be non-collinear, or repeat over a longer distance than any of the few arrangements that are calculated."], "ground_state": {"method": "r²SCAN", "program": "dft", "energy_above_hull_meV_per_atom": 0, "magnetic_order": "antiferromagnetic"}, "notes_on_the_results": {"notes": ["This fit gave KCuF₃ five times its measured temperature, so with spins on Cu none of the figures below is given as a value.", "They are fitted to E = −Σ J e·e over pairs of unit vectors, so a positive J favours parallel spins. There are 14 couplings, out to 7.3 Å, which take in those of longer bonds. Of the couplings, 3 are too small to tell from none, and taken as none. The fit misses the energies by 0.05 meV per spin, where those energies span 19 meV per spin. The spins are Cu 1.0 μB, by the orders' net moments.", "The chief couplings in meV, each with the first atom's number of such neighbours and how their spins lie: Cu–Cu −8.1 (1 at 2.98 Å, opposed), −0.41 (1 at 3.24 Å, opposed), +0.12 (1 at 4.66 Å, parallel), +0.10 (1 at 4.87 Å, opposed), −3.8 (2 at 5.17 Å, opposed), −2.6 (1 at 5.19 Å, opposed), +0.08 (2 at 5.55 Å, parallel), +0.09 (2 at 5.94 Å, opposed), +0.27 (2 at 6.46 Å, parallel), +0.14 (2 at 6.51 Å, parallel), −0.29 (2 at 7.30 Å, opposed).", "All of one atom's couplings add up to: Cu +20.2 meV. In such a sum each counts as positive where it favours this order. In the model, parallel spins lie 19 meV per spin above this order, with the structure held.", "In the model this order is stable against every small turn, so no spiral, canting or other order lies lower.", "In a classical Monte Carlo (UppASD) it orders at 46 K, against 78 K in mean field. The Curie–Weiss temperature is −69 K.", "Magnons, by UppASD's linear spin-wave theory without anisotropy: their band is 42 meV wide, and long waves travel at 20 km/s in the fastest direction and 4.7 in the slowest.", "The remaining notes are on the crystal's structure and ground state.", "Without a U, the gap in r²SCAN of a compound with moments on an open d shell can be several times too narrow."]}, "run_times": {"this_property": ["r²SCAN single point, 3 runs (22 atoms, 30 k-points, spin-polarised): 21 to 38 s each on 4 vCPUs (AMD EPYC), summing to 97 s.", "r²SCAN single point, 20 runs (spin-polarised): from 18 s (22 atoms, 30 k-points) to 66 s (44 atoms, 16 k-points) on 16 vCPUs, summing to 12 min.", "UppASD, classical Heisenberg Monte Carlo temperature scan with the model's ground state and spin waves (4 spins and 34 couplings per cell, supercells of some thousands of spins): 14 s on 16 vCPUs (Intel Xeon).", "Together these used 3.4 vCPU-hours."]}}